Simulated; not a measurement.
{"formula": "Sc3Se", "space_group": "Pnma", "property": "electric field gradients and quadrupole couplings", "method": {"name": "r²SCAN", "program": "dft", "known_error": "In our tests on 74 crystals, none a known magnet or with a U, 83 quadrupole couplings lay typically 10% from the measured ones, but small ones can be far off, and in four salts with nearly degenerate d orbitals Fe's Mössbauer splittings were mostly 1.6 to 3 times too large."}, "notes": ["The gradients are for atoms at rest. Vzz is the tensor's principal value of largest size. A coupling is the size of eQVzz/h, for the isotope's tabulated quadrupole moment Q (Stone, IAEA, INDC(NDS)-0833, 2021). A site's number counts its element's sites in the structure's order.", "The gradients are those of the magnetic state, whose order, uneven filling of the orbitals or slight distortion can give a site a gradient or an asymmetry that the structure's symmetry forbids. Where it makes a site's atoms differ, the largest is given. An NQR line leaves out the hyperfine field of that order, which would split it."], "caution": "Some of these results are doubtful; see the notes after them.", "structure": {"cell": {"a": 6.578, "b": 8.743, "c": 6.086}, "sites": [["Sc", "4c", 0.0207, 0.25, 0.1684], ["Sc", "8d", 0.1925, 0.0477, 0.6304], ["Se", "4c", 0.3647, 0.25, 0.9196]], "relaxed_in": "r²SCAN", "starting_structure": "a calculated one from the Alexandria database"}, "values": {"sites": {"Sc1": {"Vzz_1e21_V_per_m2": 2.77, "asymmetry": 0.46, "Vzz_axis": "at 14° to its shortest bond (to Se)", "isotope": "45Sc", "quadrupole_coupling_size_MHz": 14.7, "highest_NQR_line_MHz": 3.09}, "Sc2": {"Vzz_1e21_V_per_m2": -2.94, "asymmetry": 0.73, "Vzz_axis": "at 73° to its shortest bond (to Se)", "isotope": "45Sc", "quadrupole_coupling_size_MHz": 15.7, "highest_NQR_line_MHz": 3.17}, "Se": {"Vzz_1e21_V_per_m2": -4.29, "asymmetry": 0.98}}}, "ground_state": {"method": "r²SCAN", "program": "dft", "energy_above_hull_meV_per_atom": 24, "magnetic_order": "antiferromagnetic"}, "notes_on_the_results": {"notes": ["At Se, a coarser mesh of k-points may change the gradient by up to a quarter, or by 0.04 × 10²¹ V/m² where it is small.", "Where the asymmetry is near 1, Vzz's sign and axis say little.", "The remaining notes are on the crystal's structure and ground state.", "DFT often gives a metal weak moments that the real one lacks, so this one's may not be real."]}, "run_times": {"this_property": ["r²SCAN single point with electric field gradients, 2 runs (16 atoms, spin-polarised): 75 s (240 k-points) and 2.4 min (560 k-points) on 16 vCPUs (AMD EPYC)."]}}